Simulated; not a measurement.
{"formula": "OsOI2Cl", "space_group": "C2/m", "property": "band gap", "method": {"name": "HSE06, without phonons or spin–orbit coupling", "program": "dft", "known_error": "In our tests HSE06 closed several narrow gaps, of up to 0.3 eV, and an optical one of 0.75 eV. A zero can also be false where the real crystal has a lower symmetry."}, "notes": ["The calculation keeps the crystal's symmetry, so it could miss a gap that needs orbitals or charges to order, or atoms to pair."], "caution": "The crystal's structure or ground state is in some doubt; see the notes after the results.", "values": {"band_gap_eV": 0.0, "band_gap_with_spin_orbit_eV": null}, "structure": {"cell": {"a": 13.583, "b": 3.674, "c": 11.818, "beta": 120.72}, "sites": [["Os", "4i", 0.1239, 0, 0.1919], ["O", "4i", 0.3776, 0, 0.8112], ["I", "4i", 0.1104, 0, 0.9532], ["I", "4i", 0.3524, 0, 0.3245], ["Cl", "4i", 0.1183, 0, 0.385]], "relaxed_in": "r²SCAN+rVV10", "starting_structure": "a calculated one from the Open Quantum Materials Database"}, "ground_state": {"method": "r²SCAN+rVV10", "program": "dft", "energy_above_hull_meV_per_atom": 55, "band_gap_eV": 0.0, "band_gap_with_spin_orbit_eV": 0.0, "magnetic_order": "none"}, "notes_on_the_results": {"notes": ["HSE06 with spin–orbit coupling wasn't run, since so plain a metal would have no gap with it either.", "The remaining notes are on the crystal's structure and ground state.", "In our runs, under 1% of the halogen-rich crystals that began from a measured structure were metals without moments. So the real crystal may distort, split its valences or take moments, and have a gap, though HSE06 seldom opened one in such a metal's own structure.", "Spin–orbit coupling takes the ground state's density of states at the Fermi level from 0.63 to 0.46 per eV per atom. So large a change may come from a sharp peak, and is then unreliable."]}, "run_times": {"this_property": ["HSE06 single point with band energies (10 atoms, 81 k-points, bands at 12 k-points): 53 s on 16 vCPUs (Intel Xeon).", "HSE06 single point (10 atoms, 81 k-points): 42 s on 16 vCPUs (Intel Xeon).", "Together these used 25 vCPU-minutes."]}}